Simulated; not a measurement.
{"formula": "Sr3Ga3SbSi2O14", "space_group": "P321", "property": "second-order optical susceptibility", "method": {"name": "r²SCAN perturbation theory to third order, for the electrons at low frequency with the ions held", "program": "The DFT code, with our own scripts for the figures over directions", "known_error": "In our tests on 17 crystals with gaps over 1.5 eV in r²SCAN, a main entry was typically 15% from the one measured with infrared light and at worst 3 times it, in NaNO₂, and small entries were far rougher."}, "notes": ["The response has local fields but no excitons, and keeps r²SCAN's own gap, which is about 4.4 eV on its k-mesh, though a mesh can miss the band edges.", "d is half of χ⁽²⁾, in Voigt's notation with x along a and z along c. Symmetry, and Kleinman's at low frequency, gives the entries that aren't listed, and all change sign in the inverted crystal.", "A powder's d is Kurtz and Perry's root mean square over orientations, which ignores phase matching. The largest d is a size, without its sign.", "Miller's ratio is the powder's d over the cube of the mean linear susceptibility.", "The values leave out spin–orbit coupling.", "The remaining notes are on the crystal's structure and ground state.", "The gap in r²SCAN is typically 20 to 30% too narrow, by our tests."], "structure": {"cell": {"a": 8.286, "c": 5.091}, "sites": [["Sr", "3e", 0.4324, 0, 0], ["Ga", "3f", 0.7493, 0, 0.5], ["Sb", "1a", 0, 0, 0], ["Si", "2d", "1/3", "2/3", 0.4674], ["O", "2d", "1/3", "2/3", 0.7812], ["O", "6g", 0.094, 0.2223, 0.7711], ["O", "6g", 0.1681, 0.6952, 0.3348]], "relaxed_in": "r²SCAN", "starting_structure": "a calculated one from the Materials Cloud three-dimensional crystals database, as copied in the data set Massive Atomic Diversity"}, "values": {"powder_d_pm_per_V": 0.59, "largest_d_with_pump_and_harmonic_polarised_alike_pm_per_V": 0.85, "light_polarised_for_that_d": "along a", "d_pm_per_V": {"d11": -0.85}, "refractive_indices_for_light_polarised": {"across c": 1.753, "along c": 1.777}, "miller_ratio_pm_per_V": 0.064}, "ground_state": {"method": "r²SCAN", "program": "dft", "energy_above_hull_meV_per_atom": 0, "magnetic_order": "none"}, "run_times": {"this_property": ["r²SCAN DFPT Raman tensors and χ⁽²⁾ with their ground state (23 atoms, 12 k-points, 45-point k-mesh for the density and further k-points of its own for the field's response): 3.8 min on 16 vCPUs (AMD EPYC)."]}}